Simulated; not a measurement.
{"material": "amorphous SiO₂/largely crystalline HfO₂ with an oxide layer of Pm", "family": "dipole layers between amorphous silica and largely crystalline hafnia", "design": {"dopant": "Pm", "codopant": null, "share": 50}, "added_cations_1e14_per_cm2": {"Pm": 7.26}, "method": "Learned potentials made this structure. NEP89 quenched the two films, and PET-MAD relaxed them, and then, with every mass set to 25 u, melted the middle of the stack at 5000 K, held it at 3200 K for 4.5 ps, cooled it to 1400 K in 9 ps and then to 100 K, and relaxed it. r²SCAN in our DFT code at 500 eV (PAW, Γ point, dipole correction) then relaxed it for up to 12 steps, towards 0.12 eV/Å. Atoms tagged 0 stayed where the potentials put them, and those tagged 2 moved as one body. The undoped stacks' and crystalline oxides' values were calculated beforehand in our DFT code, with the same PAW files. A threshold shift is the vacuum step of a blank, which is the same stack with a layer of HfO₂, less this stack's. The learned potential is poor for open 4f shells, so it melted La in place of Pm, and only the DFT relaxation tells the two apart. There Pm is trivalent, with its 4f electrons held in the core, so their levels are left out of the gap.", "check_against_measurements": "This method missed its check: for six elements, differences between mean shifts were 0.32 V off, where 0.25 was allowed and predicting no change gives 0.44. That supports a large change's direction, and not its size. The other quantities are unchecked. No measured shift was compared for Pm.", "limits": "There is no silicon channel, gate metal or fixed charge, and the layer was put at the interface by hand. The potentials have no explicit long-range electrostatics. PET-MAD's energies favour large dipoles more than r²SCAN's do, so it probably exaggerates differences between layers. The slab's free faces can set its gap. The melt's height is fixed by an assumed volume for each oxide, which the added thickness mostly repeats.", "note": "This is one small glass. Its step scatters from glass to glass by 0.6 to 1.2 V, depending on the layer, so only the mean of many is a prediction. A state's shares are as our DFT code divides it among the atoms, and another division would give other shares.", "caution": "Some of these results are doubtful; see the notes after them.", "zero_of_the_shifts": "The blank only adds HfO₂ to HfO₂, which should shift nothing, yet its vacuum step lies 0.26 ± 0.05 V from that of the stack with no layer, for an unknown cause. So the zero of these shifts is unsure by about that much, and those from the blank were mostly more negative than the measured ones.", "threshold_shift_of_all_cells_V": {"mean": -0.532, "standard_error": 0.08, "cells": 127, "mean_from_the_stack_with_no_layer": -0.267}, "left_out_of_the_mean_because": "the gap was under 0.2 eV", "r2SCAN": {"vacuum_step_hafnia_less_silica_eV": -3.524, "slab_gap_eV": 0.046, "highest_filled_state_shares": {"O": 0.95, "Si": 0.05, "Hf": 0.0, "Pm": 0.0}, "lowest_empty_state_shares": {"O": 0.4, "Si": 0.0, "Hf": 0.6, "Pm": 0.0}, "threshold_shift_V": 1.847, "largest_force_left_eV_per_angstrom": 1.13, "dopants": {"Pm": {"effective_coordination_number": 5.61, "oxygen_bond_angstrom": 2.399, "share_of_its_oxygens_on_Si": 0.3, "share_of_its_oxygens_on_Hf": 0.67}}, "Si_O_Si_bridges": 43, "oxygens_on_one_Si": 9, "O_O_bonds": 0}, "structure_from_the_learned_potentials": {"cell_angstrom": [10.5, 10.5, 29.0], "elements": "O O O O Si O O Si Si Si O O Si O O O O Si Si O O O O O Si Si O Si O O O O O Si Si Si O Si Si Si Si O O O O O O Si O O O O O O O O O O Si Si Si O O Si O O Si O O O Si O O O Hf O O Hf O O O Hf O O Hf O Hf Hf O O O O Hf Hf Hf O O O Hf Hf O O O O O O O Hf Hf Hf Hf O O Hf Hf O O O O Hf O O Hf Hf O Hf O Hf O O O Hf O O O O O O Hf O O O O O Pm O Pm O O O Pm Pm O Pm O O Pm Pm O O Pm O O O", "tags": "01001011111001110110111010011010100000000111001001101010000100000110111021211212122221222112111221122222221111111222111112112112121212122222121111111111111111111111", "positions_angstrom": [[6.782, 2.084, 7.275], [8.274, 9.7, 12.212], [2.41, 1.189, 8.073], [6.141, 0.869, 5.036], [0.503, 7.322, 11.252], [6.708, 7.78, 6.304], [5.98, 6.406, 11.783], [5.803, 1.635, 11.154], [10.216, 5.233, 9.551], [7.314, 0.034, 13.223], [7.23, 3.906, 14.822], [4.824, 8.987, 5.157], [7.979, 6.825, 6.722], [8.738, 5.891, 10.033], [4.926, 6.258, 9.324], [0.776, 6.353, 10.016], [10.348, 5.186, 7.958], [2.884, 8.978, 10.585], [8.368, 7.438, 9.619], [9.706, 1.882, 7.678], [2.848, 10.358, 11.435], [9.188, 2.681, 16.598], [0.189, 3.755, 13.311], [5.014, 4.557, 7.473], [1.631, 0.603, 12.196], [10.426, 5.354, 6.342], [1.465, 5.712, 5.89], [0.831, 3.462, 11.854], [2.161, 9.14, 9.164], [2.702, 5.34, 8.168], [10.438, 3.991, 10.56], [10.083, 3.88, 5.786], [1.059, 1.914, 11.462], [9.359, 0.531, 8.512], [7.016, 2.098, 5.663], [4.957, 0.007, 5.764], [5.346, 5.989, 5.214], [6.513, 0.741, 8.133], [1.21, 9.049, 7.796], [5.143, 7.518, 5.824], [9.977, 2.309, 6.132], [6.925, 7.964, 10.019], [2.041, 0.98, 13.698], [10.329, 6.734, 12.538], [9.336, 6.486, 5.847], [7.905, 10.429, 8.151], [6.806, 2.881, 11.348], [2.366, 6.455, 7.041], [0.948, 1.643, 5.797], [4.768, 4.244, 12.919], [6.001, 1.031, 9.658], [7.331, 5.355, 6.912], [1.931, 7.994, 11.508], [8.602, 1.874, 5.323], [4.098, 3.995, 10.09], [1.222, 7.476, 7.586], [6.362, 3.542, 5.263], [3.753, 7.246, 6.687], [2.174, 0.802, 6.477], [5.502, 7.216, 10.49], [5.979, 4.816, 6.192], [10.334, 9.829, 8.071], [5.356, 10.391, 7.362], [4.13, 4.898, 8.789], [1.809, 9.721, 6.449], [4.397, 8.415, 10.639], [3.891, 3.658, 11.676], [3.577, 0.885, 5.656], [9.391, 0.575, 10.148], [6.034, 0.491, 12.325], [9.517, 9.918, 11.254], [8.545, 7.534, 8.042], [7.606, 5.531, 22.138], [7.35, 1.57, 18.095], [2.354, 6.65, 22.434], [2.706, 9.163, 19.036], [0.603, 7.075, 17.997], [9.356, 1.398, 22.436], [5.681, 9.297, 19.816], [7.604, 8.057, 21.946], [4.139, 1.253, 18.414], [4.104, 4.066, 23.534], [4.096, 2.81, 21.951], [5.854, 8.023, 23.897], [2.354, 1.401, 22.436], [0.259, 9.948, 18.854], [5.856, 6.649, 22.429], [4.103, 9.315, 23.532], [2.357, 5.216, 23.964], [0.658, 1.874, 18.129], [2.336, 6.922, 20.292], [0.601, 8.056, 21.948], [7.536, 8.084, 19.766], [2.183, 0.478, 18.341], [4.133, 2.863, 19.751], [5.857, 5.214, 23.958], [0.602, 2.807, 21.953], [3.191, 5.988, 15.82], [5.866, 0.174, 18.383], [5.855, 1.399, 22.434], [9.355, 2.771, 23.906], [2.352, 8.023, 23.904], [5.854, 10.463, 23.961], [2.355, 10.465, 23.962], [4.104, 0.284, 22.142], [7.604, 2.807, 21.95], [10.463, 4.529, 19.057], [0.68, 8.093, 19.62], [7.408, 2.825, 19.815], [0.689, 2.96, 19.874], [4.076, 8.017, 19.87], [4.504, 4.128, 17.954], [4.311, 6.877, 18.214], [0.604, 9.312, 23.533], [7.605, 9.311, 23.531], [9.355, 10.462, 23.962], [0.899, 4.404, 16.119], [3.598, 8.6, 14.796], [5.874, 6.789, 20.31], [9.316, 0.731, 18.048], [9.36, 7.345, 20.246], [7.605, 0.282, 22.144], [7.574, 2.089, 15.549], [5.9, 5.446, 18.698], [9.354, 8.02, 23.9], [4.45, 7.558, 16.186], [2.357, 0.715, 16.394], [7.606, 4.065, 23.531], [5.9, 1.532, 20.265], [9.353, 5.214, 23.96], [7.487, 4.238, 18.396], [0.605, 4.063, 23.537], [2.334, 1.503, 20.253], [5.853, 2.774, 23.902], [7.391, 6.903, 18.156], [0.605, 0.28, 22.143], [0.606, 5.529, 22.144], [2.353, 2.774, 23.908], [9.356, 6.648, 22.431], [4.096, 8.059, 21.948], [9.274, 1.894, 20.13], [4.104, 5.533, 22.143], [5.407, 9.37, 16.932], [5.755, 4.092, 20.215], [0.686, 2.177, 15.395], [9.523, 6.789, 15.489], [4.144, 0.19, 14.714], [8.12, 1.328, 13.798], [5.6, 1.892, 15.743], [6.766, 9.64, 14.435], [4.93, 4.262, 15.318], [7.274, 4.699, 12.46], [7.964, 9.632, 18.56], [0.954, 6.045, 14.453], [9.641, 8.349, 10.498], [2.345, 4.105, 11.978], [2.206, 5.408, 17.988], [7.963, 8.408, 16.066], [2.481, 3.976, 19.8], [4.276, 2.076, 11.603], [9.278, 5.131, 17.179], [0.34, 10.058, 12.139], [9.102, 0.075, 16.23], [5.967, 6.438, 15.741]]}, "structure_after_r2SCAN": {"cell_angstrom": [10.5, 10.5, 29.0], "elements": "O O O O Si O O Si Si Si O O Si O O O O Si Si O O O O O Si Si O Si O O O O O Si Si Si O Si Si Si Si O O O O O O Si O O O O O O O O O O Si Si Si O O Si O O Si O O O Si O O O Hf O O Hf O O O Hf O O Hf O Hf Hf O O O O Hf Hf Hf O O O Hf Hf O O O O O O O Hf Hf Hf Hf O O Hf Hf O O O O Hf O O Hf Hf O Hf O Hf O O O Hf O O O O O O Hf O O O O O Pm O Pm O O O Pm Pm O Pm O O Pm Pm O O Pm O O O", "tags": "01001011111001110110111010011010100000000111001001101010000100000110111021211212122221222112111221122222221111111222111112112112121212122222121111111111111111111111", "positions_angstrom": [[6.782, 2.084, 7.275], [8.056, 9.424, 12.07], [2.41, 1.189, 8.073], [6.141, 0.869, 5.036], [0.388, 7.11, 11.312], [6.708, 7.78, 6.304], [5.835, 6.468, 12.039], [5.64, 1.509, 11.142], [10.059, 5.05, 9.502], [6.922, -0.444, 13.026], [6.286, 3.17, 14.958], [4.824, 8.987, 5.157], [7.979, 6.825, 6.722], [8.634, 5.768, 9.963], [4.939, 6.122, 9.5], [0.663, 5.993, 10.213], [10.348, 5.186, 7.958], [2.795, 8.81, 10.591], [8.318, 7.318, 9.599], [9.706, 1.882, 7.678], [2.722, 10.029, 11.732], [8.412, 1.463, 16.396], [-0.206, 3.185, 12.852], [5.014, 4.557, 7.473], [1.459, 0.465, 12.136], [10.426, 5.354, 6.342], [1.465, 5.712, 5.89], [0.53, 3.032, 11.44], [2.143, 9.148, 9.188], [2.702, 5.34, 8.168], [10.166, 3.609, 10.195], [10.083, 3.88, 5.786], [1.029, 1.547, 11.04], [9.359, 0.531, 8.512], [7.016, 2.098, 5.663], [4.957, 0.007, 5.764], [5.346, 5.989, 5.214], [6.513, 0.741, 8.133], [1.21, 9.049, 7.796], [5.143, 7.518, 5.824], [9.977, 2.309, 6.132], [6.877, 7.798, 10.065], [1.835, 1.058, 13.6], [10.276, 6.64, 12.678], [9.336, 6.486, 5.847], [7.905, 10.429, 8.151], [6.523, 2.74, 11.605], [2.366, 6.455, 7.041], [0.948, 1.643, 5.797], [4.254, 3.999, 12.679], [5.996, 1.034, 9.645], [7.331, 5.355, 6.912], [1.786, 7.834, 11.406], [8.602, 1.874, 5.323], [3.963, 3.806, 9.904], [1.222, 7.476, 7.586], [6.362, 3.542, 5.263], [3.753, 7.246, 6.687], [2.174, 0.802, 6.477], [5.464, 7.138, 10.634], [5.979, 4.816, 6.192], [10.334, 9.829, 8.071], [5.356, 10.391, 7.362], [4.13, 4.898, 8.789], [1.809, 9.721, 6.449], [4.318, 8.309, 10.687], [3.528, 3.366, 11.384], [3.577, 0.885, 5.656], [9.337, 0.414, 10.166], [5.768, 0.214, 12.129], [9.387, 9.746, 11.254], [8.545, 7.534, 8.042], [6.748, 4.253, 21.461], [6.458, 0.335, 17.457], [1.496, 5.372, 21.758], [1.892, 7.852, 18.274], [-0.265, 5.849, 17.26], [8.498, 0.12, 21.759], [4.819, 8.003, 19.197], [6.746, 6.779, 21.269], [3.307, 0.011, 17.74], [3.246, 2.788, 22.858], [3.238, 1.532, 21.275], [4.997, 6.744, 23.221], [1.496, 0.123, 21.759], [-0.54, 8.713, 18.321], [4.999, 5.37, 21.753], [3.246, 8.037, 22.856], [1.499, 3.938, 23.288], [-0.1, 0.631, 17.507], [1.469, 5.646, 19.584], [-0.256, 6.778, 21.272], [6.675, 6.83, 19.099], [1.363, -0.791, 17.667], [3.257, 1.608, 19.079], [5.0, 3.936, 23.281], [-0.255, 1.529, 21.277], [2.3, 4.892, 15.232], [5.032, -1.083, 17.821], [4.998, 0.121, 21.758], [8.498, 1.493, 23.229], [1.494, 6.745, 23.227], [4.997, 9.185, 23.284], [1.498, 9.187, 23.285], [3.246, -0.994, 21.466], [6.746, 1.529, 21.274], [9.52, 3.336, 18.577], [-0.179, 6.834, 18.933], [6.58, 1.561, 19.187], [-0.176, 1.751, 19.212], [3.227, 6.731, 19.179], [3.624, 2.952, 17.294], [3.532, 5.645, 17.526], [-0.253, 8.034, 22.856], [6.748, 8.033, 22.854], [8.498, 9.183, 23.286], [-0.002, 3.265, 15.75], [2.765, 7.682, 14.267], [5.034, 5.506, 19.648], [8.52, -0.491, 17.441], [8.51, 6.088, 19.556], [6.748, -0.996, 21.467], [6.607, 1.333, 15.451], [5.075, 4.172, 18.05], [8.496, 6.742, 23.224], [3.605, 6.512, 15.483], [1.46, -0.526, 15.738], [6.749, 2.787, 22.854], [5.053, 0.258, 19.62], [8.496, 3.936, 23.283], [6.668, 2.977, 17.786], [-0.252, 2.785, 22.86], [1.532, 0.252, 19.603], [4.996, 1.496, 23.226], [6.569, 5.666, 17.488], [-0.252, -0.998, 21.466], [-0.251, 4.251, 21.467], [1.496, 1.496, 23.231], [8.499, 5.37, 21.754], [3.238, 6.781, 21.272], [8.427, 0.608, 19.496], [3.246, 4.255, 21.466], [4.662, 8.203, 16.28], [4.895, 2.813, 19.56], [-0.232, 1.09, 14.941], [8.387, 5.602, 14.748], [3.398, -0.714, 14.284], [7.689, 0.724, 13.873], [4.67, 0.991, 15.167], [6.219, 9.008, 14.026], [3.943, 3.195, 14.703], [6.497, 4.543, 12.958], [7.089, 8.418, 17.933], [0.15, 5.071, 14.145], [9.61, 8.176, 10.53], [1.966, 3.795, 11.649], [1.404, 4.216, 17.373], [7.051, 7.433, 15.443], [1.617, 2.728, 19.085], [4.003, 1.815, 11.364], [8.428, 4.069, 16.699], [0.096, 9.996, 12.335], [8.554, -1.346, 15.737], [5.169, 5.552, 14.882]]}, "notes_on_the_results": {"known_limit": "Where our DFT code holds a lanthanide's 4f shell in the core, it uses pslibrary's PAW files with an added f projector. That projector was set by agreement with VASP, so a repeat in VASP isn't wholly independent. "}, "run_times": ["melt and quench of 2 cells with the learned potential PET-MAD, 64 runs (164 atoms): 2,072 to 5,028 s each on 4 vCPUs (AMD EPYC, Intel Xeon).", "r²SCAN relaxation in our DFT code, 128 runs (164 atoms): 156 to 1,005 s each on 16 vCPUs (AMD EPYC, Intel Xeon).", "HSE06 single point in our DFT code, 4 runs (164 atoms): 430 to 716 s each on 16 vCPUs (AMD EPYC, Intel Xeon)."]}